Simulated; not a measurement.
{"formula": "Rb2ThRe2N6", "space_group": "C2/m", "property": "orbital make-up of the electronic states", "method": {"name": "r²SCAN, with Löwdin's projections of the states", "program": "our DFT code", "known_error": "In our tests on 61 crystals, our DFT code and VASP agreed within 0.05 eV on a centre and 1 point on a share nine times in ten, but another choice of orbitals often changes a share by 10 to 60% of itself, and typically moves a centre by 0.1 eV, or by 0.3 for an early metal's d and 0.7 for a metal's p."}, "notes": ["Our DFT code projects the states on free atoms' orbitals, made orthogonal by Löwdin's method, and our own script averages over energy, so counts and shares are approximate.", "A shell's centre is the mean energy of the middle 80% of its filled states, over all its element's atoms, and its marks are the means around their 10% and 90% points. Its count includes its share of the bonds, so a formally empty shell has one too.", "What a shell has below the lowest energy that is counted, as in the 2s bands of N, O and F, is left out, so its count can be short.", "Energies are from the valence-band top, and states are counted down to −12 eV, or −17 for Rb 4p. A shell may have gaps between its marks, so its centre is a mean and needn't be a level. Weight in a distant band can pull a mark far out, and the centre too.", "The shares of the highest filled and the lowest empty state are means over any states that are degenerate with them. Those within 0.3 eV can differ, since a flatter band nearby can outweigh that state.", "In reality the 5f states of Th are much changed by spin–orbit coupling and by correlation, which are left out, so their figures are only a rough guide.", "The rest of the states lies in shells that aren't named, such as most elements' outer s, or in no orbital, as between the atoms. Most metals' empty p shells aren't projected on, so their neighbours' counts and shares take in part of that weight.", "The d shell of Th is wide enough to take in part of the neighbours' states, so its weight in the filled states can be too high.", "The f shell of Th is empty in the free atom, so its count is mixed in from other states, and its weight in the filled states depends much on the projection.", "The remaining notes are on the crystal's structure and ground state.", "The gap in r²SCAN is typically 20 to 30% too narrow, by our tests."], "structure": {"cell": {"a": 11.014, "b": 6.316, "c": 7.418, "beta": 121.36}, "sites": [["Rb", "4i", 0.2126, 0, 0.6726], ["Th", "2a", 0, 0, 0], ["Re", "4i", 0.4437, 0, 0.2897], ["N", "4i", 0.2584, 0, 0.1844], ["N", "8j", 0.0106, 0.2642, 0.2432]], "relaxed_in": "r²SCAN", "starting_structure": "a calculated one from the Alexandria database"}, "values": {"filled_shells": {"Rb 4p": {"electrons_per_atom": 6.0, "centre_eV": -10.2, "lower_mark_eV": -10.3, "upper_mark_eV": -10.1}, "Th 6d": {"electrons_per_atom": 1.5, "centre_eV": -3.04, "lower_mark_eV": -4.6, "upper_mark_eV": -1.0}, "Th 5f": {"electrons_per_atom": 0.6, "centre_eV": -1.79, "lower_mark_eV": -3.8, "upper_mark_eV": -0.6}, "Re 5d": {"electrons_per_atom": 4.5, "centre_eV": -3.76, "lower_mark_eV": -4.6, "upper_mark_eV": -2.7}, "N 2p": {"electrons_per_atom": 4.0, "centre_eV": -2.28, "lower_mark_eV": -4.4, "upper_mark_eV": -0.6}}, "shares_within_0.3_eV_of_the_valence_band_top_percent": {"N 2p": 96, "Th 5f": 2, "the rest": 2}, "shares_within_0.3_eV_of_the_conduction_band_bottom_percent": {"Re 5d": 39, "N 2p": 31, "Th 6d": 24, "Th 5f": 2, "the rest": 5}, "shares_of_the_highest_filled_state_percent": {"N 2p": 98, "the rest": 1}, "shares_of_the_lowest_empty_state_percent": {"Re 5d": 39, "N 2p": 29, "Th 6d": 28, "the rest": 5}}, "ground_state": {"method": "r²SCAN", "program": "our DFT code", "energy_above_hull_meV_per_atom": 33, "magnetic_order": "none"}, "notes_on_the_results": {"notes": ["The highest energy at which Rb 4p holds most of the states is −10.05 eV, and the next band begins 5.25 eV above that.", "These states are calculated without spin–orbit coupling, which would split Rb 4p, Re 5d, Th 5f and Th 6d."]}, "run_times": {"this_property": ["Our DFT code, r²SCAN single point with density of states (11 atoms, 5×5×5 k-mesh, 11×11×11 k-mesh for the density of states): 21 s on 16 vCPUs (AMD EPYC)."]}}